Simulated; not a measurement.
{"formula": "SrIn", "space_group": "Fdd2", "property": "electric field gradients and quadrupole couplings", "method": {"name": "r²SCAN", "program": "dft", "known_error": "In our tests on 74 crystals, 83 quadrupole couplings of various elements lay typically 10% from the measured ones, and within 25% four times in five, though small ones can be far off."}, "notes": ["The gradients are for atoms at rest. Vzz is the tensor's principal value of largest size. A coupling is the size of eQVzz/h, for the isotope's tabulated quadrupole moment Q (Stone, IAEA, INDC(NDS)-0833, 2021). A site's number counts its element's sites in the structure's order.", "Spin–orbit coupling is left out, which can move the gradients at and beside In. In our tests it moved some heavy elements' by next to nothing, and Bi's in Bi₂Se₃ by over half."], "caution": "Some of these results are doubtful; see the notes after them.", "structure": {"cell": {"a": 10.087, "b": 25.97, "c": 8.411}, "sites": [["Sr", "16b", 0.101, 0.0701, 0], ["Sr", "16b", 0.1047, 0.3266, 0.7647], ["In", "16b", 0.1193, 0.2129, 0.962], ["In", "16b", 0.1247, 0.4648, 0.8014]], "relaxed_in": "r²SCAN", "starting_structure": "a calculated one from the Materials Project"}, "values": {"sites": {"Sr1": {"Vzz_1e21_V_per_m2": -2.24, "asymmetry": 0.85, "isotope": "87Sr", "quadrupole_coupling_size_MHz": 16.5, "highest_NQR_line_MHz": 2.59}, "Sr2": {"Vzz_1e21_V_per_m2": -3.42, "asymmetry": 0.16, "isotope": "87Sr", "quadrupole_coupling_size_MHz": 25.2, "highest_NQR_line_MHz": 4.19}, "In1": {"Vzz_1e21_V_per_m2": -6.57, "asymmetry": 0.87, "Vzz_axis": "at 51° to its shortest bond (to In)", "isotope": "115In", "quadrupole_coupling_size_MHz": 123, "highest_NQR_line_MHz": 19.1}, "In2": {"Vzz_1e21_V_per_m2": 7.37, "asymmetry": 0.76, "Vzz_axis": "at 83° to its shortest bond (to In)", "isotope": "115In", "quadrupole_coupling_size_MHz": 138, "highest_NQR_line_MHz": 21.8}}}, "ground_state": {"method": "r²SCAN", "program": "dft", "energy_above_hull_meV_per_atom": 0, "magnetic_order": "none"}, "notes_on_the_results": {"notes": ["By Löwdin's projections, In1's p orbital along the axis of Vzz holds 0.86 electrons, and the two across it 0.71 each on average; In2's p orbital along the axis of Vzz holds 0.69 electrons, and the two across it 0.81 each on average. These counts move charge from anions to cations, so they compare only between sites with like neighbours, and to about 0.03 electron. In our tests an imbalance of under 0.2 electron followed the gradient poorly.", "At Sr1 and Sr2, a coarser mesh of k-points may change the gradient by up to a quarter, or by 0.04 × 10²¹ V/m² where it is small.", "Where the asymmetry is near 1, Vzz's sign and axis say little.", "The remaining notes are on the crystal's structure and ground state.", "The ground state's bands, in r²SCAN, touch or overlap only slightly, and that functional can close a real gap."]}, "run_times": {"this_property": ["r²SCAN single point with electric field gradients, 2 runs (16 atoms): 24 s (189 k-points) and 35 s (384 k-points) on 16 vCPUs (AMD EPYC).", "r²SCAN single point (16 atoms, 189 k-points): 38 s on 16 vCPUs (AMD EPYC).", "Together these used 26 vCPU-minutes."]}}